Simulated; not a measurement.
{"formula": "Na3La2TmTe6", "space_group": "C2/m", "property": "band gap", "method": {"name": "HSE06, without phonons or spin–orbit coupling, but for the values that name the coupling", "program": "our DFT code", "known_error": "In our tests on six semiconductors with 4f electrons in the core, HSE06's gap was narrower than the measured one, mostly an edge of absorption, by 0.35 eV on average and by up to 0.6."}, "notes": ["Real 4f levels can lie within the gap, and absorb light below it.", "Coordinates of k are in the reciprocal axes of the conventional cell.", "The remaining notes are on the crystal's structure and ground state.", "Tm is calculated as trivalent, with its 4f electrons held in the core, so their moment and levels are left out. Its PAW file is pslibrary's, regenerated with an added f projector that was set by agreement with VASP.", "Tm's empty 4f level may really lie below the conduction band, and narrow the gap.", "The ground state's values with spin–orbit coupling are our DFT code's without it, plus the changes that VASP finds in r²SCAN, since our DFT code can't add it with our PAW files that hold 4f electrons in the core."], "caution": "The crystal's structure or ground state is in some doubt; see the notes after the results.", "structure": {"cell": {"a": 7.841, "b": 13.582, "c": 7.854, "beta": 109.5}, "sites": [["Na", "2a", 0, 0, 0], ["Na", "4g", 0, 0.3297, 0], ["La", "4h", 0, 0.166, 0.5], ["Tm", "2d", 0, 0.5, 0.5], ["Te", "4i", 0.2621, 0, 0.7408], ["Te", "8j", 0.2397, 0.3404, 0.7411]], "relaxed_in": "r²SCAN+rVV10", "starting_structure": "a calculated one from the Alexandria database"}, "values": {"band_gap_eV": 1.99, "gap_type": "indirect", "valence_top_at": "Γ", "conduction_bottom_at": "zone-boundary point k = (0, 1, 0)", "least_direct_gap_eV": 2.4, "least_direct_gap_at": "zone-boundary point k = (0.5, 0.5, −0.5)", "band_gap_with_spin_orbit_eV": 1.76, "least_direct_gap_with_spin_orbit_eV": 2.3}, "ground_state": {"method": "r²SCAN+rVV10", "program": "our DFT code", "energy_above_hull_meV_per_atom": 7, "band_gap_eV": 1.72, "band_gap_with_spin_orbit_eV": 1.49, "magnetic_order_without_4f_moments": "none"}, "notes_on_the_results": {"notes": ["The gap with spin–orbit coupling is HSE06's, less the 0.23 eV that the coupling takes from the gap in VASP's r²SCAN on this structure. That is only an estimate, and may be too wide, since VASP's band edges weren't searched for. The least direct gap with it is estimated in the same way. The coupling can't be added in our DFT code, since our PAW files with 4f electrons in the core are only scalar-relativistic.", "The remaining notes are on the crystal's structure and ground state.", "The ground state's band edges weren't searched for again with spin–orbit coupling, so its gap with that may be too wide."]}, "run_times": {"this_property": ["Our DFT code, HSE06 single point with band energies (12 atoms, 3×3×3 k-mesh, bands at 8 k-points): 4.7 min on 16 vCPUs (Intel Xeon)."]}}